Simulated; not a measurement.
{"formula": "Na3Y3PdO8", "space_group": "R-3m", "property": "band gap", "method": {"name": "HSE06, without phonons or spin–orbit coupling, but for the values that name the coupling", "program": "dft", "known_error": "We have no test on such crystals, and in our tests on nine compounds of Pd, Pt or Ir without moments, none an oxide, fluoride or chloride, HSE06 missed the measured gap by 0.3 eV on average, either way."}, "notes": ["If this gap lies between the filled and the empty d levels of Pd, excitations within that shell can absorb light far below it.", "Coordinates of k are in the reciprocal axes of the conventional cell."], "structure": {"cell": {"a": 6.651, "c": 16.343}, "sites": [["Na", "9d", 0.5, 0, 0.5], ["Y", "9e", 0.5, 0, 0], ["Pd", "3a", 0, 0, 0], ["O", "6c", 0, 0, 0.2631], ["O", "18h", 0.152, 0.848, 0.0676]], "relaxed_in": "r²SCAN", "starting_structure": "a calculated one from the Alexandria database"}, "values": {"band_gap_eV": 3.22, "gap_type": "direct", "valence_top_at": "zone-boundary point k = (0, 0.5, 1)", "conduction_bottom_at": "zone-boundary point k = (0, 0.5, 1)", "least_direct_gap_eV": 3.22, "band_gap_with_spin_orbit_eV": 3.2}, "ground_state": {"method": "r²SCAN", "program": "dft", "energy_above_hull_meV_per_atom": 68, "band_gap_eV": 1.87, "magnetic_order": "none"}, "notes_on_the_results": {"notes": ["The gap with spin–orbit coupling is HSE06's, less the 0.02 eV that the coupling takes from the gap in r²SCAN on this structure."]}, "run_times": {"this_property": ["HSE06 single point with band energies (15 atoms, 50 k-points, bands at 2 k-points): 23 s on 16 vCPUs (Intel Xeon).", "r²SCAN+SOC single point with band energies (15 atoms, 50 k-points, with a search for the band edges over many further k-points): 6 s on 16 vCPUs (AMD EPYC).", "Together these used 7.7 vCPU-minutes.", "Of these, the runs added for a study of the band edges with spin–orbit coupling (methods run: r²SCAN+SOC) used 96 vCPU-seconds.", "A calculation may also rest on runs that weren't added for it."]}}